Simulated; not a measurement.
{"series": "Core levels of the products of the adsorption of SiI4 on hydroxylated amorphous oxides", "what_changes": "the oxide", "about": "These values are gathered from the members' own records, and the series may have further members that aren't given here. A pair of members is compared in the methods that have both. The methods disagree on it if two put it in opposite orders, each by more than any stated margin, and it's otherwise too close to tell if one is within that margin. Signs are counted likewise. A percentage is null where the mean size is within the margin. Agreement between methods doesn't show that they're right.", "quantities": [{"quantity": "Si 2p3/2 binding energy from the clean face's vacuum level, in eV", "methods_and_checks": ["Plane-wave PAW DFT in VASP 6.6.1, as the difference of total energies with and without a core hole, corrected on a surface for the hole's periodic images. Each functional takes the same structure, which r²SCAN+rVV10 in our DFT code relaxed, mostly from a learned potential's proposal. Each element's binding energies are tied to one measured line, so the functionals' agreement on their size shows little, and it's their changes between members that test them. The runs have a frozen core, and on our test molecules r²SCAN's 2p shifts of Al, Si, P and S were on average 6 to 7% larger than all-electron PySCF's, by up to 0.6 eV, and some metals' were off by as large a share or more. A small shift whose initial- and final-state parts nearly cancel can be off by a larger one. A member with unlike atoms of an element gives the sort that its note names. Unless the quantity names an element, that atom can be of another element from one member to the next, as the one that binds comes first. Outside metals each face has its own zero, its vacuum level, so a change of binding energy between faces includes that of their potentials, and spectra wouldn't show it as it stands. Members can differ in their site and coverage, and their own records have the known errors."], "members": [{"member": "amorphous Al₂O₃ with 7.2 OH per nm²", "note": "2p3/2 of Si in I3Si, bonded to 3 I, and to O of the surface; its sort is unchecked against measurements", "r²SCAN": 107.83, "HSE06": 107.94, "PBEsol": 107.65}, {"member": "amorphous HfO₂ with 6.7 OH per nm²", "note": "2p3/2 of Si in I3Si, bonded to 3 I, and to O of the surface; its sort is unchecked against measurements", "r²SCAN": 106.87, "HSE06": 107.02, "PBEsol": 106.7}], "agreement": {"margin": 0.1, "all methods": {"on_each_member's_sign": {"agree": 2, "disagree": 0}, "on_each_pair's_order": {"agree": 1, "disagree": 0}}, "HSE06 against r²SCAN": {"on_each_member's_sign": {"agree": 2, "disagree": 0}, "on_each_pair's_order": {"agree": 1, "disagree": 0}, "mean_difference": 0.13, "mean_absolute_difference_as_percent_of_the_mean_size": 0.1, "mean_absolute_difference_in_changes_between_members_as_percent_of_their_mean_size": 4.2}, "PBEsol against r²SCAN": {"on_each_member's_sign": {"agree": 2, "disagree": 0}, "on_each_pair's_order": {"agree": 1, "disagree": 0}, "mean_difference": -0.175, "mean_absolute_difference_as_percent_of_the_mean_size": 0.2, "mean_absolute_difference_in_changes_between_members_as_percent_of_their_mean_size": 1.0}}}, {"quantity": "shift from free SiI4's Si bonded to 4 I, in eV", "methods_and_checks": ["Plane-wave PAW DFT in VASP 6.6.1, as the difference of total energies with and without a core hole, corrected on a surface for the hole's periodic images. Each functional takes the same structure, which r²SCAN+rVV10 in our DFT code relaxed, mostly from a learned potential's proposal. Each element's binding energies are tied to one measured line, so the functionals' agreement on their size shows little, and it's their changes between members that test them. The runs have a frozen core, and on our test molecules r²SCAN's 2p shifts of Al, Si, P and S were on average 6 to 7% larger than all-electron PySCF's, by up to 0.6 eV, and some metals' were off by as large a share or more. A small shift whose initial- and final-state parts nearly cancel can be off by a larger one. A member with unlike atoms of an element gives the sort that its note names. Unless the quantity names an element, that atom can be of another element from one member to the next, as the one that binds comes first. Outside metals each face has its own zero, its vacuum level, so a change of binding energy between faces includes that of their potentials, and spectra wouldn't show it as it stands. Members can differ in their site and coverage, and their own records have the known errors."], "members": [{"member": "amorphous Al₂O₃ with 7.2 OH per nm²", "note": "2p3/2 of Si in I3Si, bonded to 3 I, and to O of the surface; counted from free SiI4's Si bonded to 4 I; its sort is unchecked against measurements", "r²SCAN": -0.97, "HSE06": -0.96, "PBEsol": -1.06}, {"member": "amorphous HfO₂ with 6.7 OH per nm²", "note": "2p3/2 of Si in I3Si, bonded to 3 I, and to O of the surface; counted from free SiI4's Si bonded to 4 I; its sort is unchecked against measurements", "r²SCAN": -1.93, "HSE06": -1.88, "PBEsol": -2.02}], "agreement": {"margin": 0.1, "all methods": {"on_each_member's_sign": {"agree": 2, "disagree": 0}, "on_each_pair's_order": {"agree": 1, "disagree": 0}}, "HSE06 against r²SCAN": {"on_each_member's_sign": {"agree": 2, "disagree": 0}, "on_each_pair's_order": {"agree": 1, "disagree": 0}, "mean_difference": 0.03, "mean_absolute_difference_as_percent_of_the_mean_size": 2.1, "mean_absolute_difference_in_changes_between_members_as_percent_of_their_mean_size": 4.2}, "PBEsol against r²SCAN": {"on_each_member's_sign": {"agree": 2, "disagree": 0}, "on_each_pair's_order": {"agree": 1, "disagree": 0}, "mean_difference": -0.09, "mean_absolute_difference_as_percent_of_the_mean_size": 6.2, "mean_absolute_difference_in_changes_between_members_as_percent_of_their_mean_size": 0.0}}}, {"quantity": "I 3d5/2 binding energy from the clean face's vacuum level, in eV", "methods_and_checks": ["Plane-wave PAW DFT in VASP 6.6.1, as the difference of total energies with and without a core hole, corrected on a surface for the hole's periodic images. Each functional takes the same structure, which r²SCAN+rVV10 in our DFT code relaxed, mostly from a learned potential's proposal. Each element's binding energies are tied to one measured line, so the functionals' agreement on their size shows little, and it's their changes between members that test them. The runs have a frozen core, and on our test molecules r²SCAN's 2p shifts of Al, Si, P and S were on average 6 to 7% larger than all-electron PySCF's, by up to 0.6 eV, and some metals' were off by as large a share or more. A small shift whose initial- and final-state parts nearly cancel can be off by a larger one. A member with unlike atoms of an element gives the sort that its note names. Unless the quantity names an element, that atom can be of another element from one member to the next, as the one that binds comes first. Outside metals each face has its own zero, its vacuum level, so a change of binding energy between faces includes that of their potentials, and spectra wouldn't show it as it stands. Members can differ in their site and coverage, and their own records have the known errors."], "members": [{"member": "amorphous Al₂O₃ with 7.2 OH per nm²", "note": "3d5/2 of I in I3Si, bonded to Si; its sort is unchecked against measurements", "r²SCAN": 625.34, "HSE06": 625.36, "PBEsol": 625.3}, {"member": "amorphous HfO₂ with 6.7 OH per nm²", "note": "3d5/2 of I, bonded to Hf of the surface; its sort is unchecked against measurements", "r²SCAN": 622.86, "HSE06": 622.88, "PBEsol": 622.93}], "agreement": {"margin": 0.1, "all methods": {"on_each_member's_sign": {"agree": 2, "disagree": 0}, "on_each_pair's_order": {"agree": 1, "disagree": 0}}, "HSE06 against r²SCAN": {"on_each_member's_sign": {"agree": 2, "disagree": 0}, "on_each_pair's_order": {"agree": 1, "disagree": 0}, "mean_difference": 0.02, "mean_absolute_difference_as_percent_of_the_mean_size": 0.0, "mean_absolute_difference_in_changes_between_members_as_percent_of_their_mean_size": 0.0}, "PBEsol against r²SCAN": {"on_each_member's_sign": {"agree": 2, "disagree": 0}, "on_each_pair's_order": {"agree": 1, "disagree": 0}, "mean_difference": 0.015, "mean_absolute_difference_as_percent_of_the_mean_size": 0.0, "mean_absolute_difference_in_changes_between_members_as_percent_of_their_mean_size": 4.4}}}, {"quantity": "shift from free SiI4's I bonded to Si, in eV", "methods_and_checks": ["Plane-wave PAW DFT in VASP 6.6.1, as the difference of total energies with and without a core hole, corrected on a surface for the hole's periodic images. Each functional takes the same structure, which r²SCAN+rVV10 in our DFT code relaxed, mostly from a learned potential's proposal. Each element's binding energies are tied to one measured line, so the functionals' agreement on their size shows little, and it's their changes between members that test them. The runs have a frozen core, and on our test molecules r²SCAN's 2p shifts of Al, Si, P and S were on average 6 to 7% larger than all-electron PySCF's, by up to 0.6 eV, and some metals' were off by as large a share or more. A small shift whose initial- and final-state parts nearly cancel can be off by a larger one. A member with unlike atoms of an element gives the sort that its note names. Unless the quantity names an element, that atom can be of another element from one member to the next, as the one that binds comes first. Outside metals each face has its own zero, its vacuum level, so a change of binding energy between faces includes that of their potentials, and spectra wouldn't show it as it stands. Members can differ in their site and coverage, and their own records have the known errors."], "members": [{"member": "amorphous Al₂O₃ with 7.2 OH per nm²", "note": "3d5/2 of I in I3Si, bonded to Si; counted from free SiI4's I bonded to Si; its sort is unchecked against measurements", "r²SCAN": -1.17, "HSE06": -1.17, "PBEsol": -1.21}, {"member": "amorphous HfO₂ with 6.7 OH per nm²", "note": "3d5/2 of I, bonded to Hf of the surface; counted from free SiI4's I bonded to Si; its sort is unchecked against measurements", "r²SCAN": -3.65, "HSE06": -3.65, "PBEsol": -3.58}], "agreement": {"margin": 0.1, "all methods": {"on_each_member's_sign": {"agree": 2, "disagree": 0}, "on_each_pair's_order": {"agree": 1, "disagree": 0}}, "HSE06 against r²SCAN": {"on_each_member's_sign": {"agree": 2, "disagree": 0}, "on_each_pair's_order": {"agree": 1, "disagree": 0}, "mean_difference": 0.0, "mean_absolute_difference_as_percent_of_the_mean_size": 0.0, "mean_absolute_difference_in_changes_between_members_as_percent_of_their_mean_size": 0.0}, "PBEsol against r²SCAN": {"on_each_member's_sign": {"agree": 2, "disagree": 0}, "on_each_pair's_order": {"agree": 1, "disagree": 0}, "mean_difference": 0.015, "mean_absolute_difference_as_percent_of_the_mean_size": 2.3, "mean_absolute_difference_in_changes_between_members_as_percent_of_their_mean_size": 4.4}}}, {"quantity": "shift from the substrate's own line, of a surface atom that the species has changed, in eV", "methods_and_checks": ["Plane-wave PAW DFT in VASP 6.6.1, as the difference of total energies with and without a core hole, corrected on a surface for the hole's periodic images. Each functional takes the same structure, which r²SCAN+rVV10 in our DFT code relaxed, mostly from a learned potential's proposal. Each element's binding energies are tied to one measured line, so the functionals' agreement on their size shows little, and it's their changes between members that test them. The runs have a frozen core, and on our test molecules r²SCAN's 2p shifts of Al, Si, P and S were on average 6 to 7% larger than all-electron PySCF's, by up to 0.6 eV, and some metals' were off by as large a share or more. A small shift whose initial- and final-state parts nearly cancel can be off by a larger one. A member with unlike atoms of an element gives the sort that its note names. Unless the quantity names an element, that atom can be of another element from one member to the next, as the one that binds comes first. Outside metals each face has its own zero, its vacuum level, so a change of binding energy between faces includes that of their potentials, and spectra wouldn't show it as it stands. Members can differ in their site and coverage, and their own records have the known errors."], "members": [{"member": "amorphous Al₂O₃ with 7.2 OH per nm²", "note": "1s of surface O bonded to H and Al, and to Si of the species; its sort is unchecked against measurements", "r²SCAN": 2.02, "HSE06": 2.03, "PBEsol": 1.92}, {"member": "amorphous HfO₂ with 6.7 OH per nm²", "note": "4f7/2 of surface Hf bonded to 6 O, and to I of the species; its sort is unchecked against measurements", "r²SCAN": 0.31, "HSE06": 0.34, "PBEsol": 0.28}], "agreement": {"margin": 0.1, "all methods": {"on_each_member's_sign": {"agree": 2, "disagree": 0}, "on_each_pair's_order": {"agree": 1, "disagree": 0}}, "HSE06 against r²SCAN": {"on_each_member's_sign": {"agree": 2, "disagree": 0}, "on_each_pair's_order": {"agree": 1, "disagree": 0}, "mean_difference": 0.02, "mean_absolute_difference_as_percent_of_the_mean_size": 1.7, "mean_absolute_difference_in_changes_between_members_as_percent_of_their_mean_size": 1.2}, "PBEsol against r²SCAN": {"on_each_member's_sign": {"agree": 2, "disagree": 0}, "on_each_pair's_order": {"agree": 1, "disagree": 0}, "mean_difference": -0.065, "mean_absolute_difference_as_percent_of_the_mean_size": 5.6, "mean_absolute_difference_in_changes_between_members_as_percent_of_their_mean_size": 4.1}}}]}